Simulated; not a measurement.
{"formula": "Mg2Mn3ScS8", "space_group": "C2/m", "property": "vacancy", "of": {"defect": "Sc vacancy", "ends_as": "Mg on Sc's site, 4.4 Å from a vacancy of Mg", "charge": 0}, "method": {"name": "r²SCAN supercell, relaxed in a fixed cell", "program": "dft", "known_error": "In 25 pure metals the vacancy's energy was 0.3 eV from the measured one on average and up to 1.1 eV off; no alloy or metallic compound was checked, and of magnetic compounds only two oxides, whose O vacancies were 0.3 and 0.9 eV too high."}, "notes": ["It is in a ferrimagnetic supercell of 56 atoms that repeats every 10.6 Å.", "In the compound the chemical potential of Sc is at most its element's, and wherever it is lower, the vacancy costs less by as much.", "The remaining notes are on the crystal's structure and ground state.", "r²SCAN can give a metal moments that are too large, or that the real one lacks, and can choose the wrong order."], "caution": "The crystal's structure or ground state is in some doubt; see the notes after the results.", "structure": {"cell": {"a": 12.43, "b": 7.504, "c": 7.506, "beta": 127.13}, "sites": [["Mg", "4i", 0.376, 0, 0.6318], ["Mn", "2a", 0, 0, 0], ["Mn", "4e", 0.25, 0.25, 0], ["Sc", "2c", 0, 0, 0.5], ["S", "4i", 0.2367, 0, 0.2243], ["S", "4i", 0.2551, 0, 0.7937], ["S", "8j", 0.0114, 0.2298, 0.7651]], "relaxed_in": "r²SCAN", "starting_structure": "a calculated one from the Alexandria database"}, "values": {"formation_energy_with_its_atom_put_in_its_element_eV": 6.3, "the_same_with_no_atom_moved_eV": 8.35, "element_as": "hcp Sc (space group P6_3/mmc, ferromagnetic in r²SCAN, unlike the real metal; the moments lower that metal by about 40 meV per Sc atom)", "change_of_net_moment_muB": -0.4}, "ground_state": {"method": "r²SCAN", "program": "dft", "energy_above_hull_meV_per_atom": 64, "magnetic_order": "ferrimagnetic"}, "notes_on_the_results": {"notes": ["Relaxing moves the nearest atoms: 6 S by between 0.06 Å inwards and 0.09 Å outwards. One Mg atom moves into the empty site and leaves its own, so the defect is an antisite, 4.4 Å from a vacancy of Mg. The distances that shorten by 0.4 Å or more, to under 3.6 Å, are 2 Mg–S from 5.60 to 2.55 Å, 2 Mg–S from 4.51 to 2.57 Å, 1 Mg–S from 6.77 to 2.57 Å and 1 Mg–Mn from 4.15 to 3.56 Å.", "A learned potential (PET-OMat) gave DFT its first guess. It also pushed the atoms around this vacancy to look for other minima, and the lowest that it reached in that way led DFT to a higher form. The potential also relaxed nearby atoms of other elements into the empty site. Only its lowest result was a further starting structure for DFT, with one Mg moved in from 4.4 Å away. That led to the lowest form. No run began with a new bond between the anions around the site that the Mg left, which might lower the form with the moved Mg. A form with the site still empty could persist behind a barrier, which wasn't calculated. Such a search can miss a still lower form. Also relaxed: the same site from a pushed guess, 1.36 eV higher (its largest move is S's 0.88 Å and its shortest new contact is S–S at 2.10 Å); the same site from its first guess, 1.40 eV higher (its largest move is S's 0.20 Å). Part of that comparison is only on the relaxation's coarser k-points.", "The remaining notes are on the crystal's structure and ground state.", "The crystal's relaxation began in space group R-3m with 14 atoms in the primitive cell, and didn't keep that symmetry.", "Against the structure on which the magnetic orders were first compared, the lowest one's relaxation strains the crystal by up to 4.7% and shifts atoms by up to 0.12 Å.", "The ground state's bands, in r²SCAN, touch or overlap only slightly, and that functional can close a real gap."]}, "run_times": {"this_property": ["The learned potential PET-OMat, relaxations of a supercell with a vacancy (55 atoms, 1 defect position): 38 s on 16 vCPUs (AMD EPYC).", "r²SCAN relaxation in a fixed cell, 2 runs (55 atoms, 16 k-points, spin-polarised): 56 s (7 steps) and 65 s (6 steps) on 16 vCPUs (AMD EPYC).", "r²SCAN single point, 3 runs (spin-polarised): from 33 s (55 atoms, 16 k-points) to 3.8 min (55 atoms, 128 k-points) on 16 vCPUs (AMD EPYC), summing to 5.0 min.", "r²SCAN single point (14 atoms, 4×4×4 k-mesh, spin-polarised): 14 s on 4 vCPUs (AMD EPYC).", "r²SCAN relaxation in a fixed cell, 2 runs (16 k-points, spin-polarised): 1.9 min (56 atoms, 6 steps) and 5.7 min (55 atoms, 8 steps) on 16 vCPUs (Intel Xeon).", "r²SCAN single point, 2 runs (128 k-points, spin-polarised): 7.6 min (56 atoms) and 9.8 min (55 atoms) on 16 vCPUs (Intel Xeon).", "r²SCAN single point (55 atoms, 16 k-points, spin-polarised): 7.9 min on 4 vCPUs (Intel Xeon).", "Together these used 9.3 vCPU-hours.", "Its runs, timed or not, include those on the perfect crystal, but not any shared ones behind its element's energy.", "Besides those, the learned potential PET-OMat, relaxations with an atom of another element moved into the empty site: 10 min on 16 vCPUs (AMD EPYC), for 64 vacancies at once."]}}